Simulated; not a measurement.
{"formula": "BaInSi", "space_group": "P6_3/mmc", "property": "orbital make-up of the electronic states", "method": {"name": "r²SCAN, with Löwdin's projections of the states", "program": "our DFT code", "known_error": "In our tests on 61 crystals, our DFT code and VASP agreed within 0.05 eV on a centre and 1 point on a share nine times in ten, but another choice of orbitals often changes a share by 10 to 60% of itself, and typically moves a centre by 0.1 eV, or by 0.3 for an early metal's d and 0.7 for a metal's p."}, "notes": ["Our DFT code projects the states on free atoms' orbitals, made orthogonal by Löwdin's method, and our own script averages over energy, so counts and shares are approximate.", "A shell's centre is the mean energy of the middle 80% of its filled states, over all its element's atoms, and its marks are the means around their 10% and 90% points. Its count includes its share of the bonds, so a formally empty shell has one too.", "Energies are from the Fermi level, and states are counted down to −17 eV. A shell may have gaps between its marks, so its centre is a mean and needn't be a level. Weight in a distant band can pull a mark far out, and the centre too.", "Densities of states are of both spins, and are converged to about 5%, except beside narrow peaks and in dips. Those at the Fermi level are averaged over about 0.1 eV, so beside a steep edge they take in its tail.", "The rest of the states lies in shells that aren't named, such as most elements' outer s, or in no orbital, as between the atoms. Most metals' empty p shells aren't projected on, so their neighbours' counts and shares take in part of that weight.", "The empty d shell of Ba is projected on for the shares, and not for the counts.", "The d shell of Ba is wide enough to take in part of the neighbours' states, so its weight at the Fermi level can be too high.", "These states are calculated without spin–orbit coupling, which would split Ba 5p and In 5p."], "values": {"filled_shells": {"Ba 5p": {"electrons_per_atom": 6.0, "centre_eV": -13.87, "lower_mark_eV": -14.0, "upper_mark_eV": -13.4}, "In 5s": {"electrons_per_atom": 1.2, "centre_eV": -6.19, "lower_mark_eV": -8.9, "upper_mark_eV": -3.0}, "In 5p": {"electrons_per_atom": 2.5, "centre_eV": -2.88, "lower_mark_eV": -9.0, "upper_mark_eV": -0.5}, "Si 3p": {"electrons_per_atom": 3.3, "centre_eV": -2.49, "lower_mark_eV": -6.1, "upper_mark_eV": -1.1}}, "states_at_the_fermi_level_per_eV_per_atom": 0.48, "mean_states_per_eV_per_atom_in_ranges_from_the_fermi_level": {"−1.5 to 0 eV": 0.38, "−0.3 to 0 eV": 0.42, "0 to 0.3 eV": 0.47, "0 to 1.5 eV": 0.42}, "shares_at_the_fermi_level_percent": {"Ba 5d": 51, "In 5p": 22, "Si 3p": 18, "In 5s": 2, "the rest": 7}, "states_at_the_fermi_level_per_eV_per_atom_of_its_element": {"Ba 5d": 0.74, "In 5s": 0.025, "In 5p": 0.32, "Si 3p": 0.26}}, "structure": {"cell": {"a": 4.524, "c": 20.754}, "sites": [["Ba", "2a", 0, 0, 0], ["Ba", "2b", 0, 0, 0.25], ["In", "4f", "1/3", "2/3", 0.136], ["Si", "4f", "1/3", "2/3", 0.6112]], "relaxed_in": "r²SCAN", "starting_structure": "a calculated one from the Alexandria database"}, "ground_state": {"method": "r²SCAN", "program": "our DFT code", "energy_above_hull_meV_per_atom": 70, "magnetic_order": "none"}, "notes_on_the_results": {"notes": ["Within 1.5 eV of the Fermi level the density of states, per eV and atom and averaged over about 0.1 eV, is highest (0.84) at the lower end of that range. Within 1.5 eV of the Fermi level it is lowest (0.17) at −1.00 eV."]}, "run_times": {"this_property": ["Our DFT code, r²SCAN single point with density of states, 2 runs (12 atoms, 243 k-points, 1,156-point k-mesh for the density of states): 35 to 38 s each on 16 vCPUs (Intel Xeon).", "Of these, the runs added for the analysis of the shells (methods run: r²SCAN) used 10 vCPU-minutes.", "Of these, the runs added for the analysis of the Fermi level (methods run: r²SCAN) used 9.3 vCPU-minutes.", "A calculation may also rest on runs that weren't added for it."]}}